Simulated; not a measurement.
{"formula": "LaFeN2", "space_group": "P3_121", "property": "surface energy and band edges", "of": {"face": "(0 0 0 1)", "terminations": ["La, with N at 0.30 Å beneath it as cut", "N, with Fe at 0.78 Å beneath it as cut"]}, "method": {"name": "r²SCAN on a slab", "program": "dft"}, "notes": ["The slab's two sides differ, so its energy and stress are their means, and any pair of numbers is in the order of the terminations.", "The slab is bare and stoichiometric. A learned potential (PET-OMat) chose its cut.", "The remaining notes are on the crystal's structure and ground state.", "r²SCAN can choose the wrong magnetic order, or give one to a crystal that really has none."], "caution": "Some of these results are doubtful; see the notes after them.", "structure": {"cell": {"a": 5.628, "c": 6.458}, "sites": [["La", "3a", 0.3489, 0, "1/3"], ["Fe", "3b", 0.4182, 0, "5/6"], ["N", "6c", 0.1202, 0.6908, 0.9534]], "relaxed_in": "r²SCAN", "starting_structure": "a calculated one from the Alexandria database", "slab": {"atoms": 48, "thickness_A": 25.8, "surface_cell": {"a": 5.63, "b": 5.63, "gamma": 120.0}}}, "values": {"mean_surface_energy_J_per_m2": null, "ionisation_energy_eV": null, "electron_affinity_eV": null}, "ground_state": {"method": "r²SCAN", "program": "dft", "energy_above_hull_meV_per_atom": 0, "magnetic_order": "antiferromagnetic"}, "notes_on_the_results": {"notes": ["As cut, the slab has an electric field inside, from a polar cut or from charge that passes between its sides, and it wasn't relaxed. Another termination of this face needn't have one. Such a field tilts a slab's levels, and makes its energy depend on its thickness. So its figures are unreliable, and none is given as a value.", "The cut breaks 21.9 La–N (2.51 to 3.12 Å) and 7.3 Fe–N (1.92 Å) bonds per nm², besides 18.2 La–Fe (3.05 to 3.39 Å) and 10.9 La–La (3.84 to 4.03 Å) contacts, for the two new faces together.", "The remaining notes are on the crystal's structure and ground state.", "Without a U, the gap in r²SCAN of a compound with moments on an open d shell can be several times too narrow."], "on_the_method": {"known_error": "None applies, since it gives no value."}}, "run_times": {"this_property": ["The learned potential PET-OMat, first guess at the structure, which DFT may not use (24 atoms): 9 s on 4 vCPUs (AMD EPYC).", "The learned potential PET-OMat, screening and relaxations of candidate slabs, 4 runs: from 58 s (at most 96 atoms, 1 face) to 3.7 min (at most 96 atoms, 10 faces) on 16 vCPUs (AMD EPYC), summing to 9.1 min.", "r²SCAN relaxation in a fixed cell, 6 runs (spin-polarised, cell with vacuum): from 96 s (48 atoms, 6 k-points, 9 steps) to 7.4 min (96 atoms, 12 k-points, 8 steps) on 16 vCPUs (AMD EPYC), summing to 23 min.", "r²SCAN single point, 19 runs (spin-polarised): from 25 s (48 atoms, 45 k-points) to 8.4 min (48 atoms, 100 k-points, cell with vacuum) on 16 vCPUs, summing to 52 min.", "r²SCAN single point, 2 runs (24 atoms, spin-polarised): 11 s (32 k-points) and 52 s (40 k-points) on 4 vCPUs.", "r²SCAN single point (96 atoms, 60 k-points, spin-polarised, cell with vacuum): 9.7 min on 32 vCPUs (AMD EPYC).", "r²SCAN single point with band energies, 3 runs (spin-polarised, cell with vacuum): from 6.6 min (96 atoms, 15 k-points, bands at 22 k-points) to 13 min (120 atoms, 15 k-points, bands at 22 k-points) on 16 vCPUs (AMD EPYC), summing to 31 min.", "r²SCAN single point with band energies (24 atoms, 36 k-points, bands at 1 k-point, spin-polarised): 25 s on 4 vCPUs (Intel Xeon).", "HSE06 single point with band energies (24 atoms, 36 k-points, bands at 6 k-points, spin-polarised): 2.0 min on 16 vCPUs (AMD EPYC).", "HSE06 single point, 3 runs (spin-polarised, cell with vacuum): from 4.7 min (48 atoms, 6 k-points) to 13 min (96 atoms, 3 k-points) on 16 vCPUs (AMD EPYC), summing to 30 min.", "Together these used 44 vCPU-hours.", "These runs were for 4 cuts of its faces together."]}}